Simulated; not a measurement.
{"formula": "Ta5V", "space_group": "Cmmm", "property": "magnetic moments under pressure", "method": {"name": "r²SCAN, from cells of slightly less and more volume with the shape and atoms relaxed, at 0 K", "program": "dft", "known_error": "In our tests of r²SCAN on three strongly magnetic metals, the net moment's fall with pressure was within 12% of the measured one in two of them, but three times too small in YFe₂, and in 29 crystals whose d ln m/d ln V was 1 or more, another meta-GGA found no magnetic order in half, and typically differed by a factor of two in the rest."}, "notes": ["The values leave out spin–orbit coupling.", "The remaining notes are on the crystal's structure and ground state.", "r²SCAN can give a metal moments that are too large, or that the real one lacks, and can choose the wrong order."], "values": {"log_moment_slope_with_log_volume": 2.89, "hydrostatic_bulk_modulus_GPa": 189}, "structure": {"cell": {"a": 4.633, "b": 13.809, "c": 3.28}, "sites": [["Ta", "2a", 0, 0, 0], ["Ta", "4i", 0, 0.3376, 0], ["Ta", "4j", 0, 0.1657, 0.5], ["V", "2c", 0.5, 0, 0.5]], "relaxed_in": "r²SCAN", "starting_structure": "a calculated one from the Alexandria database"}, "ground_state": {"method": "r²SCAN", "program": "dft", "energy_above_hull_meV_per_atom": 56, "magnetic_order": "antiferromagnetic"}, "notes_on_the_results": {"notes": ["With 2% less and more volume (steps of 0.02 in ln V), and the shape and atoms relaxed, in the same magnetic order, the pressure changes by +3.90 and −3.64 GPa, which is a bulk modulus of 189 GPa. Each 1% of volume changes a by 0.34%, b by 0.35% and c by 0.31%.", "The integral of the spin density's size, which is 0.39 μB per atom, changes by −5.98% when squeezed and by +5.57% when stretched, so d ln m/d ln V is 2.89."]}, "run_times": {"this_property": ["r²SCAN relaxation in a fixed cell, 7 runs (12 atoms, 432 k-points, spin-polarised): from 26 s (2 steps) to 1.8 min (3 steps) on 16 vCPUs, summing to 7.8 min."]}}